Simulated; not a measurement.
{"formula": "GaC3H7S2", "space_group": "P-1", "property": "relaxed structure and formation energy", "method": {"name": "r²SCAN+rVV10", "program": "dft", "known_error": "On molecular and organic crystals with hydrogen in our tests, none with a Hubbard U, it put 14 formation energies 0.1 eV per atom below their measured enthalpies, and made volumes 5% too small, on average. Its competing phases and elements may have used any of our builds. Put on one zero, their energies agreed within 0.13 meV per atom in nine of ten, but about one magnetic run in fifty ended in another state."}, "notes": ["The hull is built from a list of measured and predicted phases of these elements, in the same method. Most of those were relaxed by a learned potential and then loosely by DFT, which in a few left the potential's cell as it was.", "The formation energy leaves out zero-point energy, which matters with so much hydrogen.", "The cohesive energy is relative to free atoms, and not to free molecules.", "An organic compound can lie far above the hull and still keep, since its bonds change only over high barriers.", "A label such as C1 counts that element's sites, in the structure's order.", "Our list of phases has no other structure of this formula, so none was compared.", "In a crystal of molecules, the gap in r²SCAN+rVV10 was typically 35 to 45% narrower than by G₀W₀ in our tests."], "values": {"formation_energy_eV_per_atom": -0.217, "energy_above_hull_meV_per_atom": 113, "cohesive_energy_eV_per_atom": 3.96, "band_gap_eV": 3.68, "gap_is_direct": false, "least_direct_gap_eV": 3.78, "density_g_per_cm3": 2.04, "volume_Å3_per_atom": 11.06, "magnetic_order": "none", "dimensions_of_bonding": 0, "is_polar": false, "nearest_neighbours_Å": {"C–H": 1.09, "C–S": 1.83, "Ga–C": 1.94}, "neighbours": {"Ga": "1 C at 1.94 Å and 3 S (1 at 2.24, 1 at 2.38 and 1 at 2.40 Å) [GaCS₃ tetrahedron, angles 95 to 125°]", "C1": "3 H at 1.09 Å and 1 Ga at 1.94 Å", "C2 and C3": "2 H at 1.09 Å (107 to 109° apart), 1 C at 1.52 Å and 1 S at 1.83 to 1.84 Å (C–C–S 113 to 114°)", "H1, H2, H3, H4, H5, H6 and H7": "1 C at 1.09 Å", "S1": "1 C at 1.84 Å and 2 Ga at 2.38 and 2.40 Å", "S2": "1 C at 1.83 Å and 1 Ga at 2.24 Å (C–S–Ga 96°)"}, "shortest_distances_of_other_pairs_Å": {"Ga–Ga": 3.24}, "lowest_mixture_of_other_formulas": [{"formula": "CH4", "space_group": "I-43m", "share_of_atoms": 0.673, "formation_energy_eV_per_atom": -0.258, "structure_is_from": "the Materials Project"}, {"formula": "Ga2S3", "space_group": "Cc", "share_of_atoms": 0.192, "formation_energy_eV_per_atom": -0.816, "structure_is_from": "the Materials Project"}, {"formula": "C", "share_of_atoms": 0.096}, {"formula": "S", "share_of_atoms": 0.038}], "energy_above_that_mixture_meV_per_atom": 113}, "measured": ["Measured at 180 K: a = 6.603 Å, b = 6.761 Å, c = 7.116 Å, α = 73.93°, β = 80.80° and γ = 83.69° (Kluge et al., Dalton Transactions, 2012; COD 7019634). The relaxed volume is 4.3% smaller. In the measured cell, the relaxed fractional coordinates put every atom but H within 0.09 Å of its measured place, and every H within 0.23 Å. A measured place of H is often rough, above all where it was found with X-rays, which hardly see H and put it too near the atom that it is bonded to.", "Measured: volume 11.56 Å³/atom (180 K, diffraction)."], "structure": {"cell": {"a": 6.476, "b": 6.624, "c": 7.07, "alpha": 73.87, "beta": 81.18, "gamma": 84.93}, "sites": [["Ga", "2i", 0.1429, 0.2836, 0.0187], ["C", "2i", 0.2071, 0.0657, 0.2528], ["C", "2i", 0.2284, 0.5686, 0.6011], ["C", "2i", 0.3262, 0.6926, 0.7122], ["H", "2i", 0.0627, 0.6141, 0.5953], ["H", "2i", 0.0925, 0.9447, 0.2885], ["H", "2i", 0.2009, 0.1305, 0.3797], ["H", "2i", 0.3071, 0.6053, 0.4479], ["H", "2i", 0.2996, 0.8615, 0.6483], ["H", "2i", 0.3628, -0.0061, 0.2237], ["H", "2i", 0.4944, 0.6569, 0.7052], ["S", "2i", 0.226, 0.6373, 0.978], ["S", "2i", 0.2611, 0.284, 0.7044]], "relaxed_in": "r²SCAN+rVV10", "before_relaxation": {"source": "a measured one from the Crystallography Open Database", "space_group": "P-1", "cell": {"a": 6.603, "b": 6.761, "c": 7.116, "alpha": 73.93, "beta": 80.8, "gamma": 83.69}, "sites": [["Ga", "2i", 0.1423, 0.2857, 0.0126], ["C", "2i", 0.2105, 0.0671, 0.2409], ["C", "2i", 0.2251, 0.5694, 0.6015], ["C", "2i", 0.3198, 0.6867, 0.7149], ["H", "2i", 0.0794, 0.6107, 0.6052], ["H", "2i", 0.1109, 0.9653, 0.2745], ["H", "2i", 0.2095, 0.1242, 0.3505], ["H", "2i", 0.2875, 0.6067, 0.4646], ["H", "2i", 0.2952, 0.8334, 0.6565], ["H", "2i", 0.3447, 0.004, 0.2103], ["H", "2i", 0.4674, 0.6548, 0.7006], ["S", "2i", 0.2205, 0.6289, 0.9792], ["S", "2i", 0.2577, 0.2893, 0.6997]]}}, "notes_on_the_results": {"notes": ["DFT reaches this structure both by itself and after a learned potential has taken the relaxation's first steps. No distortion of lower symmetry was looked for, except any that an order of spins or orbitals brings, so the crystal may be unstable against one.", "Through its 3 S, Ga shares an edge with 1 Ga. That count leaves out C.", "The strongest bonds, judged by their lengths, form separate Ga₂C₆H₁₄S₄ groups, and the shortest contact between those is H–H at 2.34 Å. Between atoms other than H it is C–C at 3.53 Å.", "The formation energy is relative to α-Ga, graphite, H₂ molecules and orthorhombic S₈.", "No moments survive from a start with parallel spins.", "The band gap is indirect, from a point near k = (−0.11, 0.29, 0.01) to the zone-boundary point k = (0, 0.5, 0.5). The least direct gap lies at the zone-boundary point k = (0, 0.5, 0.5). Here k is in the reciprocal axes of the conventional cell."]}, "run_times": {"relaxation_and_ground_state": ["The learned potential PET-MAD, first guess at the structure, which DFT may not use (26 atoms): 22 s on 4 vCPUs (AMD EPYC).", "r²SCAN+rVV10 single point, 2 runs (26 atoms, 36 k-points, spin-polarised): 7 to 9 s each on 16 vCPUs (AMD EPYC).", "r²SCAN+rVV10 relaxation, 4 runs (26 atoms): from 9 s (3×3×3 k-mesh, 5 steps) to 17 s (36 k-points, 12 steps) on 16 vCPUs (AMD EPYC), summing to 49 s.", "r²SCAN+rVV10 single point with band energies, 3 runs (26 atoms, 36 k-points): from 7 s (bands at 60 k-points) to 10 s (bands at 149 k-points) on 16 vCPUs (AMD EPYC), summing to 24 s.", "Together these used 25 vCPU-minutes."]}}